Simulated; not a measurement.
{"formula": "Bi2PdZrO6", "space_group": "C2", "property": "point defect", "of": {"defect": "Mn on Zr's site"}, "method": {"name": "HSE06 supercell at one k-point, with the atoms held where r²SCAN left them after a search in PBEsol, and corrected for its size", "program": "VASP 6.6.1, with our DFT code for the band gap and the permittivities, and pydefect 0.10.1 for the correction", "known_error": "Twelve levels of V to Ni in five semiconductors, none an oxide or halide, lay 0.2 eV too near the valence band on average and up to 0.75."}, "notes": ["Charges from +3 to −3 were calculated, in a supercell of 60 atoms whose images lie 10.0 Å apart. There, at one mean-value k-point, away from Γ, VASP relaxed 38 defect structures with PBEsol, and then, with r²SCAN, the best at each charge that the defect held. A relaxation stops, often at its first step in the second functional, once it is predicted to gain under 4 meV more in the first or 8 meV in the second, and that gain is counted. One that runs out of steps may have up to 50 meV left. The size correction (after Kumagai and Oba) uses a static permittivity of 28 to 106 by axis.", "Only the nearest neighbours are listed, so longer bonds may be left out.", "The remaining notes are on the crystal's structure and ground state.", "In our tests on compounds of Rh, Ir, Pd, Pt or Au with oxygen or a halogen, the gap in r²SCAN was typically 30 to 50% narrower than HSE06's, which may itself be too wide."], "caution": "Some of these results are doubtful; see the notes after them.", "structure": {"cell": {"a": 10.788, "b": 5.558, "c": 5.013, "beta": 109.64}, "sites": [["Bi", "4c", 0.2418, 0, 0.7317], ["Pd", "2a", 0, 0.9525, 0], ["Zr", "2b", 0, 0.4407, 0.5], ["O", "4c", 0.0864, 0.6979, 0.3004], ["O", "4c", 0.0894, 0.1953, 0.3003], ["O", "4c", 0.181, 0.3901, 0.813]], "relaxed_in": "r²SCAN", "starting_structure": "a calculated one from the Alexandria database"}, "values": {"host_band_gap_eV": 2.62, "stable_charges": [0, -1, -3], "transition_levels": [{"charges": "0/-1", "above_valence_band_eV": 1.13, "below_conduction_band_eV": 1.49}, {"charges": "-1/-3", "above_valence_band_eV": 1.87, "below_conduction_band_eV": 0.75}]}, "ground_state": {"method": "r²SCAN", "program": "our DFT code", "energy_above_hull_meV_per_atom": 109, "magnetic_order": "none"}, "notes_on_the_results": {"notes": ["VASP then ran HSE06 on eight of the defect's structures and on the perfect cell, with the atoms held. Those are the states that were stable in r²SCAN or might become so, with any other spin that lay lowest in PBEsol but that neither of the two could hold, and the hybrid hasn't tested any other charge. The valence-band top is the perfect cell's highest level, moved by r²SCAN's step from its k-point to the true top, and the gap of 2.6 eV is HSE06's by our DFT code. These values leave out spin–orbit coupling, which narrows the ground state's gap by 0.09 eV.", "As the Fermi level rises through the gap, the defect's charge goes from 0 to −1, then −3. (0/−1) lies 1.13 eV above the valence-band top and 1.49 eV below the conduction-band bottom. (−1/−3) lies 1.87 eV above the valence-band top and 0.75 eV below the conduction-band bottom. It takes more than one electron at once (negative U), and there the charge −2 lies 0.19 eV higher. No positive state was found to be stable in the gap.", "Counting from the valence-band top, the study from r²SCAN's energies, in the same gap, has (+3/0) unsettled at 0.01 eV; (0/−1) at 1.60 eV; (−1/−3) at 1.94 eV.", "At a charge of 0, with three unpaired electrons and 93% of the atoms' spin on one Mn, it has 6 O at 1.90 to 1.99 Å, where Zr had 6 O at 2.07 to 2.13 Å. At a charge of −1, with four unpaired electrons and 95% of the atoms' spin on one Mn, it has 6 O at 1.91 to 2.11 Å, where Zr had 6 O at 2.07 to 2.13 Å. At a charge of −3, with four unpaired electrons and 64% of the atoms' spin on one Mn, it has 6 O at 1.87 to 2.15 Å, where Zr had 6 O at 2.07 to 2.13 Å.", "In HSE06 some of the charge is in a band at a charge of +3, so that state is left out.", "Where Mn has a partly filled d or f shell, its levels are less sure, since its structures and spins come from semilocal functionals, and a hybrid too can misplace such a shell. Not every starting structure settled in the search for a distortion that traps an electron at a charge of +3, so a lower state at a charge of +2 may have been missed.", "These further numbers aren't settled. Another state at a charge of +1 isn't counted, since some of the charge is in a band. If it is counted, then by HSE06's own states, at +3, +1, 0, −1, −2 and −3, (+1/0) lies 0.02 eV above the valence-band top. The energy of so spread a hole depends on the cell. At its one k-point, the perfect crystal's highest filled level lies 0.15 eV below the valence-band top, and the hole gains up to 0.15 eV by exchange with itself.", "In the study in r²SCAN, the last two electrons at a charge of −3 leave the spin as it was, and this Mn's bonds about as long. So they may be a pair that the perfect crystal would trap too, which wasn't calculated, and that charge may not be the defect's own. In such a compound of Bi and Pd, HSE06's gap may be too wide as well as too narrow, and the levels' depths err with it."]}, "run_times": {"this_property": ["Our DFT code, r²SCAN single point (10 atoms, 72 k-points): 8 s on 4 vCPUs (Intel Xeon).", "Our DFT code, HSE06 single point with band energies (10 atoms, 135 k-points, bands at 6 k-points): 1.9 min on 16 vCPUs (AMD EPYC).", "Our DFT code, r²SCAN single point with band energies (10 atoms, 135 k-points, bands at 4 k-points): 17 s on 4 vCPUs (Intel Xeon).", "Our DFT code, r²SCAN DFPT Γ-point phonons, permittivity and Born charges with their ground state (10 atoms, 120 k-points, further k-points of its own for the field's response): 79 s on 16 vCPUs (AMD EPYC).", "Our DFT code, r²SCAN DFPT Γ-point phonons with their ground state (10 atoms, 480 k-points): 2.1 min on 16 vCPUs (Intel Xeon).", "pydefect, finite-size charge corrections, 49 runs: 2 to 3 s each on 4 vCPUs, summing to 2.1 min.", "Its runs, timed or not, include those on the perfect crystal, and the semilocal search for the defect's structures."]}}